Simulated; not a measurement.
{"formula": "Dy2O3", "space_group": "P-3m1", "property": "point defect", "of": {"defect": "Hf on Dy's site"}, "method": {"name": "HSE06 supercell at one k-point, with the atoms held where r²SCAN left them after a search in PBEsol, and corrected for its size", "program": "VASP 6.6.1, with our DFT code for the band gap and the permittivities, and pydefect 0.10.1 for the correction", "known_error": "Twenty donors' levels were 0.13 eV from measured ones on average, but the eight deeper than 0.1 eV were 0.3 off and the worst 1.2."}, "notes": ["Charges from +1 to −1 were calculated, in a supercell of 70 atoms whose images lie 9.7 Å apart. There, at one mean-value k-point, away from Γ, VASP relaxed nine defect structures with PBEsol, and then, with r²SCAN, the best at each charge that the defect held. A relaxation stops, often at its first step in the second functional, once it is predicted to gain under 4 meV more in the first or 8 meV in the second, and that gain is counted. One that runs out of steps may have up to 50 meV left. The size correction (after Kumagai and Oba) uses a static permittivity of 18.4 to 18.8 by axis.", "Where Hf has a partly filled d or f shell, its levels are less sure, since its structures and spins are r²SCAN's, and a hybrid too can misplace such a shell.", "Only the nearest neighbours are listed, so longer bonds may be left out.", "The remaining notes are on the crystal's structure and ground state.", "Dy is calculated as trivalent, with its 4f electrons held in the core, so their moment and levels are left out. Its PAW file is pslibrary's, regenerated with an added f projector that was set by agreement with VASP.", "The gap in r²SCAN is usually too narrow, but the 4f levels that are left out, above all Pr's and Tb's, can really lie inside a wide gap, and make the real one narrower still."], "caution": "Some of these results are doubtful; see the notes after them.", "values": {"host_band_gap_eV": 5.75, "stable_charges": [1, -1], "further_charges_may_be_stable": true, "transition_levels": [{"charges": "+1/-1", "above_valence_band_eV": 5.24, "below_conduction_band_eV": 0.51}]}, "structure": {"cell": {"a": 3.656, "c": 5.808}, "sites": [["Dy", "2d", "1/3", "2/3", 0.2491], ["O", "1a", 0, 0, 0], ["O", "2d", "1/3", "2/3", 0.6459]], "relaxed_in": "r²SCAN", "starting_structure": "a calculated one from the Open Quantum Materials Database"}, "ground_state": {"method": "r²SCAN", "program": "our DFT code", "energy_above_hull_meV_per_atom": 44, "magnetic_order_without_4f_moments": "none"}, "notes_on_the_results": {"notes": ["VASP then ran HSE06 on four of the defect's structures and on the perfect cell, with the atoms held. Those are the states that were stable in r²SCAN or might become so, and the hybrid hasn't tested any other charge. The valence-band top is the perfect cell's highest level, moved by r²SCAN's step from its k-point to the true top, and the gap of 5.7 eV is HSE06's by our DFT code. The 4f electrons of Dy are held in the core, so any band edge, level or trapping that they would bring is left out.", "As the Fermi level rises through the gap, the defect's charge goes from +1 to −1. (+1/−1) lies 5.24 eV above the valence-band top and 0.51 eV below the conduction-band bottom. It takes more than one electron at once, but there the charge 0 lies 0.07 eV higher, so near that a negative U isn't shown.", "Counting from the valence-band top, the study from r²SCAN's energies, in the same gap, has (+1/0) at 5.08 eV; (0/−1) unsettled at 5.39 eV. That study's energy at a charge of 0 isn't plain r²SCAN's, whose self-interaction tends to spread a carrier. The trapped electron's energy is taken from its orbital, as calculated in the same structure without that carrier. Not all of that study's levels are settled.", "At a charge of +1, it has 7 O at 2.06 to 2.43 Å, where Dy had 7 O at 2.20 to 2.56 Å. At a charge of −1, it has 5 O at 2.01 to 2.18 Å, where Dy had 7 O at 2.20 to 2.56 Å (of which 2 O are now 2.98 to 3.01 Å away), and lies 0.4 Å off the site.", "With self-interaction taken out, the study in r²SCAN traps an electron 0.67 eV from the conduction-band bottom, at a charge of 0. Methods can differ by half an eV or more on such a carrier, even on one structure.", "HSE06 often makes so wide a gap too narrow, by a few tenths of an eV or, in the widest, by over 2 eV, so levels may lie further from one edge or both than is given, and one just inside the true gap may be missed.", "The remaining notes are on the crystal's structure and ground state.", "The crystal lies 44 meV per atom above another structure of this formula, one from the Materials Project in space group Ia-3."]}, "run_times": {"this_property": ["Our DFT code, r²SCAN single point (5 atoms, 196 k-points): 5 s on 4 vCPUs (AMD EPYC).", "Our DFT code, HSE06 single point with band energies (5 atoms, 100 k-points, bands at 3 k-points): 19 s on 16 vCPUs (AMD EPYC).", "Our DFT code, r²SCAN single point with band energies (5 atoms, 320 k-points, bands at 4 k-points): 5 s on 4 vCPUs (AMD EPYC).", "Our DFT code, r²SCAN DFPT Γ-point phonons, permittivity and Born charges with their ground state (5 atoms, 196 k-points, 256-point k-mesh for the field's response in a reduced basis, 864-point k-mesh for the sum of the electric susceptibility): 90 s on 4 vCPUs (AMD EPYC).", "pydefect, finite-size charge corrections, 18 runs: 2 to 5 s each on 4 vCPUs, summing to 50 s.", "Its runs, timed or not, include those on the perfect crystal, and the semilocal search for the defect's structures."]}}